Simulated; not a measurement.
{"formula": "TiRhIrIn", "space_group": "I-4m2", "property": "electric field gradients and quadrupole couplings", "method": {"name": "r²SCAN", "program": "dft", "known_error": "These runs use's own PAW data, which differ from the ground state's."}, "notes": ["The gradients are for atoms at rest. Vzz is the tensor's principal value of largest size. A coupling is the size of eQVzz/h, for the isotope's tabulated quadrupole moment Q (Stone, IAEA, INDC(NDS)-0833, 2021).", "Spin–orbit coupling is left out, which can move the gradients at and beside Ir and In. In our tests it moved some heavy elements' by next to nothing, and Bi's in Bi₂Se₃ by over half."], "caution": "Some of these results are doubtful; see the notes after them.", "values": {"sites": {"Ti": {"Vzz_1e21_V_per_m2": -0.62, "asymmetry": 0.0, "isotope": "49Ti", "quadrupole_coupling_size_MHz": 3.7, "highest_NQR_line_MHz": 0.793}, "Rh": {"Vzz_1e21_V_per_m2": 1.9, "asymmetry": 0.0}, "Ir": {"Vzz_1e21_V_per_m2": 8.17, "asymmetry": 0.0, "Vzz_axis": "along c", "isotope": "191Ir", "quadrupole_coupling_size_MHz": 161, "highest_NQR_line_MHz": 80.6}, "In": {"Vzz_1e21_V_per_m2": -0.01}}}, "structure": {"cell": {"a": 4.219, "c": 7.002}, "sites": [["Ti", "2a", 0, 0, 0], ["Rh", "2c", 0, 0.5, 0.25], ["Ir", "2d", 0, 0.5, 0.75], ["In", "2b", 0, 0, 0.5]], "relaxed_in": "r²SCAN", "starting_structure": "a calculated one from the Alexandria database"}, "ground_state": {"method": "r²SCAN", "program": "dft", "energy_above_hull_meV_per_atom": 20, "magnetic_order": "none"}, "notes_on_the_results": {"notes": ["By Löwdin's projections in the DFT code, Ir's d orbitals hold 8.11 electrons, and dxy + dx²−y² − (dxz + dyz)/2 − dz² is −0.06, with z along the axis of Vzz. These counts move charge from anions to cations, so they compare only between sites with like neighbours, and to about 0.03 electron. A positive imbalance makes Vzz more positive, but uneven p orbitals, which aren't counted, often outweigh it.", "The gradient at Ir is less sure than the known error says.", "At Ti, Rh and In, a coarser mesh of k-points may change the gradient by up to a quarter, or by 0.04 × 10²¹ V/m² where it is small.", "At In the asymmetry comes out as 0.00, and 115In's coupling and highest NQR line as 0.233 and 0.039 MHz. Only Vzz is given as a value, and it shows only that the gradient is near zero, since in a metal so small a one may be mostly the k-mesh's noise."]}, "run_times": {"this_property": ["r²SCAN single point with electric field gradients (4 atoms, 16,384 k-points): 74 s on 4 vCPUs (Intel Xeon).", "r²SCAN single point with electric field gradients on a coarser k-mesh as a check (4 atoms, 19×19×19 k-mesh): 78 s on 4 vCPUs (Intel Xeon).", "r²SCAN single point (4 atoms, 3,456 k-points): 41 s on 4 vCPUs (AMD EPYC).", "Together these used 13 vCPU-minutes."]}}